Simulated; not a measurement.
{"material": "amorphous Y₀.₇La₀.₃O₁.₅ on 4H-SiC", "family": "amorphous insulators on GaN and silicon carbide", "design": {"channel": "4H-SiC", "host": "Y", "guest": "La", "share": 0.3, "nitrogen": 0}, "what": "one periodic stack of partly crystallised Y₀.₇La₀.₃O₁.₅ and 4H-SiC(0001), with two interfaces", "formula": "La11Y25C120H24O66Si120", "method": "Quenched from the melt with the learned potential PET-MAD, and partly relaxed in r²SCAN with the channel's inner planes held. The barriers use this stack's line-up, HSE06 edges for the channel, and dielectric-dependent PBE0 edges for the vibrating glass. The channel is two mirrored halves, whose backs are capped with hydrogen and face each other across a gap.", "check_against_measurements": {"summary": "Barriers for holes were compared with 18 photoemission values from three groups, mostly of simple oxides on GaN. A change of insulator within one group's values was 0.63 eV off, against 1.03 eV for predicting no change, but among the metal oxides alone it was hardly better than predicting no change. Barriers for electrons failed the same check (1.6 eV off, no better than no change), and oxynitrides, the interface's own dipole and the other properties are unchecked.", "properties": {"barrier for holes": {"bar": "missed, with an error in a change of 0.63 eV, where 0.5 was allowed and predicting no change gives 1.03", "least_change_taken_as_resolved": "0.65 eV"}}, "failed": {"barrier for electrons": "an error in a change of 1.63 eV, against a bar of 0.50 and 1.60 for predicting no change"}}, "known_limit": "Against 12 measured cases on GaN and SiC, ten of this method's conduction edges were within about 0.8 eV, as often high as low. MgO's was about 3 eV too low, and that of an oxide of Al and Ti 1.5 eV too high. So a change in the barrier for electrons between insulators was no better than predicting none.", "caveats": ["By our own rule, a cell is partly crystallised if its cations' strongest Bragg peak is over half a perfect crystal's. Glassy ones have 0.15 to 0.4 of it, and some lie between.", "The hybrid's gaps of these glasses can miss those of real films by about 2 eV either way. Silica's is 9.9 eV against a measured 8.9 (Afanas'ev and Stesmans, 2000), and MgO's barriers on GaN are 2.3 eV for holes and 0.1 for electrons, against a measured 1.2 and 2.8 (Supardan and colleagues, 2019)."], "caution": "Some of these results are doubtful; see the notes after them.", "quench_ps": 13.8, "partly_crystallised": true, "strongest_bragg_peak_of_the_cations": 0.515, "barriers_ev": {"electrons": 0.614, "holes": 1.682}, "r2scan_gap_at_one_k_point_ev": 1.813, "largest_force_left_ev_angstrom": 0.061, "structure_from_learned_potential": {"lattice_angstrom": [[9.228, 5.328, 0.0], [-9.228, 5.328, 0.0], [0.0, 0.0, 45.914]], "sites_fractional": [["Si", 0.0028, 0.5082, 0.5989], ["Si", 0.1681, 0.8406, 0.597], ["Si", 0.9995, 0.0039, 0.597], ["Si", 0.1621, 0.3339, 0.5972], ["Si", 0.3326, 0.6649, 0.5968], ["Si", 0.3372, 0.1752, 0.5969], ["Si", 0.5057, 0.5062, 0.5977], ["Si", 0.667, 0.8365, 0.5944], ["Si", 0.4968, 0.0003, 0.5982], ["Si", 0.6664, 0.3332, 0.5986], ["Si", 0.8354, 0.671, 0.5966], ["Si", 0.832, 0.1721, 0.5982], ["C", 0.1681, 0.6718, 0.5835], ["C", 0.3344, 0.0052, 0.5831], ["C", 0.1658, 0.1692, 0.5831], ["C", 0.3337, 0.4989, 0.5834], ["C", 0.4986, 0.8343, 0.5834], ["C", 0.5045, 0.3395, 0.5834], ["C", 0.6692, 0.6707, 0.5825], ["C", 0.8342, 0.0059, 0.5834], ["C", 0.6646, 0.1667, 0.5837], ["C", 0.8337, 0.502, 0.584], ["C", 0.0005, 0.8378, 0.583], ["C", 0.9983, 0.3384, 0.5838], ["Si", 0.1665, 0.6673, 0.5425], ["Si", 0.3337, 0.0009, 0.5423], ["Si", 0.1665, 0.167, 0.5422], ["Si", 0.3332, 0.4992, 0.5424], ["Si", 0.4997, 0.8336, 0.5421], ["Si", 0.5011, 0.3345, 0.5424], ["Si", 0.6669, 0.667, 0.5417], ["Si", 0.8334, 0.001, 0.5421], ["Si", 0.6661, 0.1668, 0.5427], ["Si", 0.8333, 0.4998, 0.5427], ["Si", 0.0003, 0.8342, 0.5421], ["Si", 0.9994, 0.3345, 0.5426], ["C", 0.1667, 0.5, 0.5284], ["C", 0.3333, 0.8333, 0.5284], ["C", 0.1667, 1.0, 0.5284], ["C", 0.3333, 0.3333, 0.5284], ["C", 0.5, 0.6667, 0.5284], ["C", 0.5, 0.1667, 0.5284], ["C", 0.6667, 0.5, 0.5284], ["C", 0.8333, 0.8333, 0.5284], ["C", 0.6667, 1.0, 0.5284], ["C", 0.8333, 0.3333, 0.5284], ["C", 0.0, 0.6667, 0.5284], ["C", 0.0, 0.1667, 0.5284], ["Si", 0.1667, 0.5, 0.4872], ["Si", 0.3333, 0.8333, 0.4872], ["Si", 0.1667, 1.0, 0.4872], ["Si", 0.3333, 0.3333, 0.4872], ["Si", 0.5, 0.6667, 0.4872], ["Si", 0.5, 0.1667, 0.4872], ["Si", 0.6667, 0.5, 0.4872], ["Si", 0.8333, 0.8333, 0.4872], ["Si", 0.6667, 1.0, 0.4872], ["Si", 0.8333, 0.3333, 0.4872], ["Si", 0.0, 0.6667, 0.4872], ["Si", 0.0, 0.1667, 0.4872], ["C", 0.1667, 0.6667, 0.4734], ["C", 0.3333, 0.0, 0.4734], ["C", 0.1667, 0.1667, 0.4734], ["C", 0.3333, 0.5, 0.4734], ["C", 0.5, 0.8333, 0.4734], ["C", 0.5, 0.3333, 0.4734], ["C", 0.6667, 0.6667, 0.4734], ["C", 0.8333, 0.0, 0.4734], ["C", 0.6667, 0.1667, 0.4734], ["C", 0.8333, 0.5, 0.4734], ["C", 0.0, 0.8333, 0.4734], ["C", 0.0, 0.3333, 0.4734], ["Si", 0.1667, 0.6667, 0.4323], ["Si", 0.3333, 0.0, 0.4323], ["Si", 0.1667, 0.1667, 0.4323], ["Si", 0.3333, 0.5, 0.4323], ["Si", 0.5, 0.8333, 0.4323], ["Si", 0.5, 0.3333, 0.4323], ["Si", 0.6667, 0.6667, 0.4323], ["Si", 0.8333, 0.0, 0.4323], ["Si", 0.6667, 0.1667, 0.4323], ["Si", 0.8333, 0.5, 0.4323], ["Si", 0.0, 0.8333, 0.4323], ["Si", 0.0, 0.3333, 0.4323], ["C", 1.0, 0.5, 0.4188], ["C", 0.1667, 0.8333, 0.4188], ["C", 0.0, 0.0, 0.4188], ["C", 0.1667, 0.3333, 0.4188], ["C", 0.3333, 0.6667, 0.4188], ["C", 0.3333, 0.1667, 0.4188], ["C", 0.5, 0.5, 0.4188], ["C", 0.6667, 0.8333, 0.4188], ["C", 0.5, 1.0, 0.4188], ["C", 0.6667, 0.3333, 0.4188], ["C", 0.8333, 0.6667, 0.4188], ["C", 0.8333, 0.1667, 0.4188], ["Si", 1.0, 0.5, 0.3775], ["Si", 0.1667, 0.8333, 0.3775], ["Si", 0.0, 0.0, 0.3775], ["Si", 0.1667, 0.3333, 0.3775], ["Si", 0.3333, 0.6667, 0.3775], ["Si", 0.3333, 0.1667, 0.3775], ["Si", 0.5, 0.5, 0.3775], ["Si", 0.6667, 0.8333, 0.3775], ["Si", 0.5, 1.0, 0.3775], ["Si", 0.6667, 0.3333, 0.3775], ["Si", 0.8333, 0.6667, 0.3775], ["Si", 0.8333, 0.1667, 0.3775], ["C", 0.1667, 0.6667, 0.3638], ["C", 0.3333, 0.0, 0.3638], ["C", 0.1667, 0.1667, 0.3638], ["C", 0.3333, 0.5, 0.3638], ["C", 0.5, 0.8333, 0.3638], ["C", 0.5, 0.3333, 0.3638], ["C", 0.6667, 0.6667, 0.3638], ["C", 0.8333, 0.0, 0.3638], ["C", 0.6667, 0.1667, 0.3638], ["C", 0.8333, 0.5, 0.3638], ["C", 0.0, 0.8333, 0.3638], ["C", 0.0, 0.3333, 0.3638], ["H", 0.1667, 0.6667, 0.3405], ["H", 0.3333, 0.0, 0.3405], ["H", 0.1667, 0.1667, 0.3405], ["H", 0.3333, 0.5, 0.3405], ["H", 0.5, 0.8333, 0.3405], ["H", 0.5, 0.3333, 0.3405], ["H", 0.6667, 0.6667, 0.3405], ["H", 0.8333, 0.0, 0.3405], ["H", 0.6667, 0.1667, 0.3405], ["H", 0.8333, 0.5, 0.3405], ["H", 0.0, 0.8333, 0.3405], ["H", 0.0, 0.3333, 0.3405], ["Si", 0.001, 0.5016, 0.0037], ["Si", 0.1677, 0.836, 0.9998], ["Si", 0.0008, 0.0023, 0.9976], ["Si", 0.1617, 0.3298, 0.0016], ["Si", 0.3305, 0.663, 0.999], ["Si", 0.3315, 0.1713, 0.9993], ["Si", 0.4989, 0.5008, 0.9998], ["Si", 0.6673, 0.8345, 0.9975], ["Si", 0.4981, 0.0015, 0.9978], ["Si", 0.665, 0.3341, 0.9991], ["Si", 0.8392, 0.6701, 0.9988], ["Si", 0.8318, 0.1723, 0.9989], ["C", 0.1688, 0.6695, 0.0141], ["C", 0.3342, 0.0031, 0.013], ["C", 0.1642, 0.1649, 0.0141], ["C", 0.3315, 0.4993, 0.0139], ["C", 0.4988, 0.8334, 0.0117], ["C", 0.5003, 0.3356, 0.0137], ["C", 0.6691, 0.669, 0.0125], ["C", 0.8332, 0.0029, 0.012], ["C", 0.6638, 0.1668, 0.013], ["C", 0.8318, 0.5009, 0.0137], ["C", 0.0013, 0.8366, 0.0132], ["C", 0.9973, 0.3332, 0.015], ["Si", 0.1671, 0.667, 0.0551], ["Si", 0.3338, 0.0008, 0.0543], ["Si", 0.166, 0.1656, 0.0548], ["Si", 0.3333, 0.5001, 0.0548], ["Si", 0.5, 0.8336, 0.0538], ["Si", 0.5001, 0.3336, 0.0546], ["Si", 0.6674, 0.6674, 0.0541], ["Si", 0.8333, 0.0004, 0.0538], ["Si", 0.6657, 0.1662, 0.0543], ["Si", 0.833, 0.5001, 0.0549], ["Si", 0.0001, 0.8344, 0.0544], ["Si", 0.9991, 0.3331, 0.0555], ["C", 0.1667, 0.5, 0.0684], ["C", 0.3333, 0.8333, 0.0684], ["C", 0.1667, 1.0, 0.0684], ["C", 0.3333, 0.3333, 0.0684], ["C", 0.5, 0.6667, 0.0684], ["C", 0.5, 0.1667, 0.0684], ["C", 0.6667, 0.5, 0.0684], ["C", 0.8333, 0.8333, 0.0684], ["C", 0.6667, 1.0, 0.0684], ["C", 0.8333, 0.3333, 0.0684], ["C", 0.0, 0.6667, 0.0684], ["C", 0.0, 0.1667, 0.0684], ["Si", 0.1667, 0.5, 0.1097], ["Si", 0.3333, 0.8333, 0.1097], ["Si", 0.1667, 1.0, 0.1097], ["Si", 0.3333, 0.3333, 0.1097], ["Si", 0.5, 0.6667, 0.1097], ["Si", 0.5, 0.1667, 0.1097], ["Si", 0.6667, 0.5, 0.1097], ["Si", 0.8333, 0.8333, 0.1097], ["Si", 0.6667, 1.0, 0.1097], ["Si", 0.8333, 0.3333, 0.1097], ["Si", 0.0, 0.6667, 0.1097], ["Si", 0.0, 0.1667, 0.1097], ["C", 0.1667, 0.6667, 0.1234], ["C", 0.3333, 0.0, 0.1234], ["C", 0.1667, 0.1667, 0.1234], ["C", 0.3333, 0.5, 0.1234], ["C", 0.5, 0.8333, 0.1234], ["C", 0.5, 0.3333, 0.1234], ["C", 0.6667, 0.6667, 0.1234], ["C", 0.8333, 0.0, 0.1234], ["C", 0.6667, 0.1667, 0.1234], ["C", 0.8333, 0.5, 0.1234], ["C", 0.0, 0.8333, 0.1234], ["C", 0.0, 0.3333, 0.1234], ["Si", 0.1667, 0.6667, 0.1645], ["Si", 0.3333, 0.0, 0.1645], ["Si", 0.1667, 0.1667, 0.1645], ["Si", 0.3333, 0.5, 0.1645], ["Si", 0.5, 0.8333, 0.1645], ["Si", 0.5, 0.3333, 0.1645], ["Si", 0.6667, 0.6667, 0.1645], ["Si", 0.8333, 0.0, 0.1645], ["Si", 0.6667, 0.1667, 0.1645], ["Si", 0.8333, 0.5, 0.1645], ["Si", 0.0, 0.8333, 0.1645], ["Si", 0.0, 0.3333, 0.1645], ["C", 1.0, 0.5, 0.1781], ["C", 0.1667, 0.8333, 0.1781], ["C", 0.0, 0.0, 0.1781], ["C", 0.1667, 0.3333, 0.1781], ["C", 0.3333, 0.6667, 0.1781], ["C", 0.3333, 0.1667, 0.1781], ["C", 0.5, 0.5, 0.1781], ["C", 0.6667, 0.8333, 0.1781], ["C", 0.5, 1.0, 0.1781], ["C", 0.6667, 0.3333, 0.1781], ["C", 0.8333, 0.6667, 0.1781], ["C", 0.8333, 0.1667, 0.1781], ["Si", 1.0, 0.5, 0.2194], ["Si", 0.1667, 0.8333, 0.2194], ["Si", 0.0, 0.0, 0.2194], ["Si", 0.1667, 0.3333, 0.2194], ["Si", 0.3333, 0.6667, 0.2194], ["Si", 0.3333, 0.1667, 0.2194], ["Si", 0.5, 0.5, 0.2194], ["Si", 0.6667, 0.8333, 0.2194], ["Si", 0.5, 1.0, 0.2194], ["Si", 0.6667, 0.3333, 0.2194], ["Si", 0.8333, 0.6667, 0.2194], ["Si", 0.8333, 0.1667, 0.2194], ["C", 0.1667, 0.6667, 0.2331], ["C", 0.3333, 0.0, 0.2331], ["C", 0.1667, 0.1667, 0.2331], ["C", 0.3333, 0.5, 0.2331], ["C", 0.5, 0.8333, 0.2331], ["C", 0.5, 0.3333, 0.2331], ["C", 0.6667, 0.6667, 0.2331], ["C", 0.8333, 0.0, 0.2331], ["C", 0.6667, 0.1667, 0.2331], ["C", 0.8333, 0.5, 0.2331], ["C", 0.0, 0.8333, 0.2331], ["C", 0.0, 0.3333, 0.2331], ["H", 0.1667, 0.6667, 0.2564], ["H", 0.3333, 0.0, 0.2564], ["H", 0.1667, 0.1667, 0.2564], ["H", 0.3333, 0.5, 0.2564], ["H", 0.5, 0.8333, 0.2564], ["H", 0.5, 0.3333, 0.2564], ["H", 0.6667, 0.6667, 0.2564], ["H", 0.8333, 0.0, 0.2564], ["H", 0.6667, 0.1667, 0.2564], ["H", 0.8333, 0.5, 0.2564], ["H", 0.0, 0.8333, 0.2564], ["H", 0.0, 0.3333, 0.2564], ["O", 0.4815, 0.1205, 0.779], ["O", 0.8996, 0.4824, 0.8567], ["La", 0.3681, 0.7285, 0.7341], ["Y", 0.8248, 0.5022, 0.6636], ["O", 0.4423, 0.3284, 0.7362], ["La", 0.4163, 0.5618, 0.8615], ["O", 0.1411, 0.318, 0.967], ["O", 0.0544, 0.3778, 0.9098], ["O", 0.2323, 0.3206, 0.7841], ["O", 0.5566, 0.1816, 0.8882], ["O", 0.6526, 0.3485, 0.8171], ["Y", 0.6464, 0.1207, 0.666], ["O", 0.4897, 0.9899, 0.6333], ["O", 0.8319, 0.1734, 0.6337], ["Y", 0.9846, 0.1654, 0.6681], ["O", 0.8335, 0.1886, 0.9636], ["O", 0.7487, 0.9859, 0.6777], ["O", 0.8989, 0.8578, 0.8091], ["O", 0.7663, 0.6425, 0.6931], ["O", 0.3904, 0.7174, 0.7884], ["Y", 0.6419, 0.5651, 0.7365], ["La", 0.6475, 0.4077, 0.8686], ["O", 0.0512, 0.8624, 0.8733], ["Y", 0.3873, 0.0755, 0.7353], ["Y", 0.6731, 0.6317, 0.9336], ["O", 0.7777, 0.3198, 0.6918], ["O", 0.2344, 0.0548, 0.8118], ["O", 0.8907, 0.4244, 0.7697], ["La", 0.8576, 0.8932, 0.8635], ["O", 0.2861, 0.0018, 0.9129], ["Y", 0.551, 0.9831, 0.871], ["O", 0.7868, 0.0692, 0.8872], ["O", 0.522, 0.5261, 0.6328], ["O", 0.4904, 0.0031, 0.9615], ["O", 0.8353, 0.6755, 0.632], ["Y", 0.0181, 0.8024, 0.7146], ["Y", 0.2548, 0.0726, 0.8614], ["O", 0.0112, 0.5293, 0.6345], ["O", 0.2178, 0.2533, 0.6846], ["O", 0.8379, 0.8409, 0.9129], ["Y", 0.2112, 0.713, 0.6631], ["O", 0.4036, 0.325, 0.8459], ["La", 0.83, 0.5699, 0.8024], ["La", 0.7248, 0.1946, 0.7941], ["O", 0.6089, 0.5439, 0.7835], ["O", 0.0628, 0.1364, 0.8556], ["Y", 0.324, 0.8131, 0.9317], ["Y", 0.0535, 0.8624, 0.9273], ["Y", 0.958, 0.415, 0.7248], ["Y", 0.3661, 0.9044, 0.8051], ["Y", 0.982, 0.3065, 0.8655], ["O", 0.9812, 0.9444, 0.6865], ["Y", 0.7843, 0.8081, 0.6614], ["Y", 0.4827, 0.1779, 0.9351], ["La", 0.0343, 0.1253, 0.8044], ["O", 0.4864, 0.4926, 0.9027], ["Y", 0.1972, 0.0388, 0.6619], ["O", 0.332, 0.1847, 0.9644], ["La", 0.6445, 0.7898, 0.7951], ["O", 0.6718, 0.8345, 0.9617], ["O", 0.5581, 0.0198, 0.7188], ["O", 0.1694, 0.8287, 0.9647], ["O", 0.6416, 0.6908, 0.8434], ["O", 0.3421, 0.1894, 0.6316], ["O", 0.1483, 0.3289, 0.6327], ["O", 0.855, 0.6677, 0.9634], ["O", 0.6718, 0.3245, 0.634], ["O", 0.4366, 0.7732, 0.8949], ["La", 0.9153, 0.4619, 0.9362], ["O", 0.6108, 0.7557, 0.7384], ["O", 0.3285, 0.912, 0.8518], ["O", 0.1695, 0.8526, 0.6325], ["O", 0.1864, 0.5207, 0.8487], ["O", 0.0248, 0.6126, 0.6952], ["O", 0.953, 0.2783, 0.817], ["O", 0.9985, 0.9993, 0.9618], ["O", 0.3163, 0.6506, 0.9632], ["O", 0.5927, 0.9733, 0.8238], ["O", 0.493, 0.5047, 0.9645], ["O", 0.7979, 0.032, 0.7736], ["Y", 0.0832, 0.877, 0.7815], ["Y", 0.7495, 0.9983, 0.7266], ["O", 0.9933, 0.0049, 0.6328], ["O", 0.2506, 0.9175, 0.6933], ["O", 0.1463, 0.0424, 0.7452], ["Y", 0.3359, 0.4659, 0.6595], ["La", 0.1442, 0.5051, 0.7953], ["La", 0.2805, 0.4471, 0.9324], ["O", 0.3259, 0.6211, 0.6888], ["O", 0.7616, 0.5099, 0.9118], ["O", 0.1019, 0.682, 0.9131], ["O", 0.1782, 0.4868, 0.743], ["Y", 0.4331, 0.299, 0.798], ["O", 0.1044, 0.7114, 0.8102], ["O", 0.3284, 0.6509, 0.6318], ["O", 0.6688, 0.3357, 0.9637], ["Y", 0.1103, 0.6878, 0.863], ["Y", 0.8295, 0.0241, 0.935], ["Y", 0.2056, 0.2763, 0.7342], ["O", 0.9645, 0.2111, 0.7163], ["O", 0.8887, 0.7022, 0.7539], ["O", 0.2557, 0.8563, 0.7564]]}, "structure_after_r2scan": {"lattice_angstrom": [[9.228, 5.328, 0.0], [-9.228, 5.328, 0.0], [0.0, 0.0, 45.914]], "sites_fractional": [["Si", 0.004, 0.5044, 0.5985], ["Si", 0.1691, 0.8364, 0.5971], ["Si", 0.0013, 0.9992, 0.5972], ["Si", 0.1613, 0.3296, 0.5973], ["Si", 0.3323, 0.66, 0.5968], ["Si", 0.3369, 0.1726, 0.5972], ["Si", 0.5054, 0.503, 0.5978], ["Si", 0.6665, 0.8343, 0.5885], ["Si", 0.4972, 0.9989, 0.5982], ["Si", 0.6665, 0.3297, 0.5987], ["Si", 0.8383, 0.6666, 0.5968], ["Si", 0.8316, 0.1695, 0.5983], ["C", 0.1695, 0.6688, 0.5835], ["C", 0.3346, 0.0029, 0.5834], ["C", 0.1655, 0.1659, 0.5833], ["C", 0.3336, 0.4953, 0.5835], ["C", 0.4978, 0.8315, 0.5833], ["C", 0.5047, 0.337, 0.5837], ["C", 0.6705, 0.6686, 0.5829], ["C", 0.8348, 0.0026, 0.5838], ["C", 0.6649, 0.1639, 0.5838], ["C", 0.8341, 0.4985, 0.584], ["C", 0.0013, 0.834, 0.5831], ["C", 0.9982, 0.3346, 0.5839], ["Si", 0.1666, 0.6665, 0.5425], ["Si", 0.3338, 0.001, 0.5425], ["Si", 0.1668, 0.1663, 0.5424], ["Si", 0.3326, 0.4979, 0.5424], ["Si", 0.4986, 0.8331, 0.5414], ["Si", 0.5007, 0.3337, 0.5426], ["Si", 0.6671, 0.666, 0.5412], ["Si", 0.8343, 0.0013, 0.5414], ["Si", 0.6662, 0.1668, 0.5427], ["Si", 0.8337, 0.4992, 0.5428], ["Si", 0.0009, 0.8335, 0.5422], ["Si", 0.9992, 0.3341, 0.5427], ["C", 0.1667, 0.5, 0.5284], ["C", 0.3333, 0.8333, 0.5284], ["C", 0.1667, 1.0, 0.5284], ["C", 0.3333, 0.3333, 0.5284], ["C", 0.5, 0.6667, 0.5284], ["C", 0.5, 0.1667, 0.5284], ["C", 0.6667, 0.5, 0.5284], ["C", 0.8333, 0.8333, 0.5284], ["C", 0.6667, 1.0, 0.5284], ["C", 0.8333, 0.3333, 0.5284], ["C", 0.0, 0.6667, 0.5284], ["C", 0.0, 0.1667, 0.5284], ["Si", 0.1667, 0.5, 0.4872], ["Si", 0.3333, 0.8333, 0.4872], ["Si", 0.1667, 1.0, 0.4872], ["Si", 0.3333, 0.3333, 0.4872], ["Si", 0.5, 0.6667, 0.4872], ["Si", 0.5, 0.1667, 0.4872], ["Si", 0.6667, 0.5, 0.4872], ["Si", 0.8333, 0.8333, 0.4872], ["Si", 0.6667, 1.0, 0.4872], ["Si", 0.8333, 0.3333, 0.4872], ["Si", 0.0, 0.6667, 0.4872], ["Si", 0.0, 0.1667, 0.4872], ["C", 0.1667, 0.6667, 0.4734], ["C", 0.3333, 0.0, 0.4734], ["C", 0.1667, 0.1667, 0.4734], ["C", 0.3333, 0.5, 0.4734], ["C", 0.5, 0.8333, 0.4734], ["C", 0.5, 0.3333, 0.4734], ["C", 0.6667, 0.6667, 0.4734], ["C", 0.8333, 0.0, 0.4734], ["C", 0.6667, 0.1667, 0.4734], ["C", 0.8333, 0.5, 0.4734], ["C", 0.0, 0.8333, 0.4734], ["C", 0.0, 0.3333, 0.4734], ["Si", 0.1667, 0.6667, 0.4323], ["Si", 0.3333, 0.0, 0.4323], ["Si", 0.1667, 0.1667, 0.4323], ["Si", 0.3333, 0.5, 0.4323], ["Si", 0.5, 0.8333, 0.4323], ["Si", 0.5, 0.3333, 0.4323], ["Si", 0.6667, 0.6667, 0.4323], ["Si", 0.8333, 0.0, 0.4323], ["Si", 0.6667, 0.1667, 0.4323], ["Si", 0.8333, 0.5, 0.4323], ["Si", 0.0, 0.8333, 0.4323], ["Si", 0.0, 0.3333, 0.4323], ["C", 1.0, 0.5, 0.4188], ["C", 0.1667, 0.8333, 0.4188], ["C", 0.0, 0.0, 0.4188], ["C", 0.1667, 0.3333, 0.4188], ["C", 0.3333, 0.6667, 0.4188], ["C", 0.3333, 0.1667, 0.4188], ["C", 0.5, 0.5, 0.4188], ["C", 0.6667, 0.8333, 0.4188], ["C", 0.5, 1.0, 0.4188], ["C", 0.6667, 0.3333, 0.4188], ["C", 0.8333, 0.6667, 0.4188], ["C", 0.8333, 0.1667, 0.4188], ["Si", 1.0, 0.5, 0.3775], ["Si", 0.1667, 0.8333, 0.3775], ["Si", 0.0, 0.0, 0.3775], ["Si", 0.1667, 0.3333, 0.3775], ["Si", 0.3333, 0.6667, 0.3775], ["Si", 0.3333, 0.1667, 0.3775], ["Si", 0.5, 0.5, 0.3775], ["Si", 0.6667, 0.8333, 0.3775], ["Si", 0.5, 1.0, 0.3775], ["Si", 0.6667, 0.3333, 0.3775], ["Si", 0.8333, 0.6667, 0.3775], ["Si", 0.8333, 0.1667, 0.3775], ["C", 0.1667, 0.6667, 0.3638], ["C", 0.3333, 0.0, 0.3638], ["C", 0.1667, 0.1667, 0.3638], ["C", 0.3333, 0.5, 0.3638], ["C", 0.5, 0.8333, 0.3638], ["C", 0.5, 0.3333, 0.3638], ["C", 0.6667, 0.6667, 0.3638], ["C", 0.8333, 0.0, 0.3638], ["C", 0.6667, 0.1667, 0.3638], ["C", 0.8333, 0.5, 0.3638], ["C", 0.0, 0.8333, 0.3638], ["C", 0.0, 0.3333, 0.3638], ["H", 0.1667, 0.6667, 0.3405], ["H", 0.3333, 0.0, 0.3405], ["H", 0.1667, 0.1667, 0.3405], ["H", 0.3333, 0.5, 0.3405], ["H", 0.5, 0.8333, 0.3405], ["H", 0.5, 0.3333, 0.3405], ["H", 0.6667, 0.6667, 0.3405], ["H", 0.8333, 0.0, 0.3405], ["H", 0.6667, 0.1667, 0.3405], ["H", 0.8333, 0.5, 0.3405], ["H", 0.0, 0.8333, 0.3405], ["H", 0.0, 0.3333, 0.3405], ["Si", 0.0005, 0.4999, 0.0098], ["Si", 0.1668, 0.8351, 0.0001], ["Si", 0.0001, 0.9997, 0.9976], ["Si", 0.1638, 0.3301, 0.0012], ["Si", 0.331, 0.6613, 0.9995], ["Si", 0.3306, 0.1688, 0.9994], ["Si", 0.498, 0.4989, 0.9998], ["Si", 0.6658, 0.8313, 0.9976], ["Si", 0.4965, 0.9995, 0.998], ["Si", 0.6618, 0.3295, 0.9992], ["Si", 0.8386, 0.6681, 0.9988], ["Si", 0.8288, 0.1665, 0.9987], ["C", 0.1679, 0.6678, 0.0143], ["C", 0.333, 0.001, 0.0133], ["C", 0.1633, 0.1641, 0.0138], ["C", 0.3315, 0.498, 0.0141], ["C", 0.4982, 0.8318, 0.0118], ["C", 0.4994, 0.3338, 0.0137], ["C", 0.6688, 0.6663, 0.0124], ["C", 0.8325, 0.0003, 0.012], ["C", 0.6632, 0.1644, 0.013], ["C", 0.8313, 0.4981, 0.0135], ["C", 0.0003, 0.8342, 0.0132], ["C", 0.9964, 0.3307, 0.0146], ["Si", 0.168, 0.6678, 0.0559], ["Si", 0.3335, 0.0008, 0.0542], ["Si", 0.1662, 0.1656, 0.0545], ["Si", 0.3338, 0.4997, 0.0548], ["Si", 0.5002, 0.8333, 0.0537], ["Si", 0.4995, 0.3328, 0.0545], ["Si", 0.6675, 0.6673, 0.0539], ["Si", 0.8328, 0.9996, 0.0537], ["Si", 0.6649, 0.1651, 0.0542], ["Si", 0.8318, 0.4994, 0.0556], ["Si", 0.9999, 0.8345, 0.0543], ["Si", 0.999, 0.3317, 0.056], ["C", 0.1667, 0.5, 0.0684], ["C", 0.3333, 0.8333, 0.0684], ["C", 0.1667, 1.0, 0.0684], ["C", 0.3333, 0.3333, 0.0684], ["C", 0.5, 0.6667, 0.0684], ["C", 0.5, 0.1667, 0.0684], ["C", 0.6667, 0.5, 0.0684], ["C", 0.8333, 0.8333, 0.0684], ["C", 0.6667, 1.0, 0.0684], ["C", 0.8333, 0.3333, 0.0684], ["C", 0.0, 0.6667, 0.0684], ["C", 0.0, 0.1667, 0.0684], ["Si", 0.1667, 0.5, 0.1097], ["Si", 0.3333, 0.8333, 0.1097], ["Si", 0.1667, 1.0, 0.1097], ["Si", 0.3333, 0.3333, 0.1097], ["Si", 0.5, 0.6667, 0.1097], ["Si", 0.5, 0.1667, 0.1097], ["Si", 0.6667, 0.5, 0.1097], ["Si", 0.8333, 0.8333, 0.1097], ["Si", 0.6667, 1.0, 0.1097], ["Si", 0.8333, 0.3333, 0.1097], ["Si", 0.0, 0.6667, 0.1097], ["Si", 0.0, 0.1667, 0.1097], ["C", 0.1667, 0.6667, 0.1234], ["C", 0.3333, 0.0, 0.1234], ["C", 0.1667, 0.1667, 0.1234], ["C", 0.3333, 0.5, 0.1234], ["C", 0.5, 0.8333, 0.1234], ["C", 0.5, 0.3333, 0.1234], ["C", 0.6667, 0.6667, 0.1234], ["C", 0.8333, 0.0, 0.1234], ["C", 0.6667, 0.1667, 0.1234], ["C", 0.8333, 0.5, 0.1234], ["C", 0.0, 0.8333, 0.1234], ["C", 0.0, 0.3333, 0.1234], ["Si", 0.1667, 0.6667, 0.1645], ["Si", 0.3333, 0.0, 0.1645], ["Si", 0.1667, 0.1667, 0.1645], ["Si", 0.3333, 0.5, 0.1645], ["Si", 0.5, 0.8333, 0.1645], ["Si", 0.5, 0.3333, 0.1645], ["Si", 0.6667, 0.6667, 0.1645], ["Si", 0.8333, 0.0, 0.1645], ["Si", 0.6667, 0.1667, 0.1645], ["Si", 0.8333, 0.5, 0.1645], ["Si", 0.0, 0.8333, 0.1645], ["Si", 0.0, 0.3333, 0.1645], ["C", 1.0, 0.5, 0.1781], ["C", 0.1667, 0.8333, 0.1781], ["C", 0.0, 0.0, 0.1781], ["C", 0.1667, 0.3333, 0.1781], ["C", 0.3333, 0.6667, 0.1781], ["C", 0.3333, 0.1667, 0.1781], ["C", 0.5, 0.5, 0.1781], ["C", 0.6667, 0.8333, 0.1781], ["C", 0.5, 1.0, 0.1781], ["C", 0.6667, 0.3333, 0.1781], ["C", 0.8333, 0.6667, 0.1781], ["C", 0.8333, 0.1667, 0.1781], ["Si", 1.0, 0.5, 0.2194], ["Si", 0.1667, 0.8333, 0.2194], ["Si", 0.0, 0.0, 0.2194], ["Si", 0.1667, 0.3333, 0.2194], ["Si", 0.3333, 0.6667, 0.2194], ["Si", 0.3333, 0.1667, 0.2194], ["Si", 0.5, 0.5, 0.2194], ["Si", 0.6667, 0.8333, 0.2194], ["Si", 0.5, 1.0, 0.2194], ["Si", 0.6667, 0.3333, 0.2194], ["Si", 0.8333, 0.6667, 0.2194], ["Si", 0.8333, 0.1667, 0.2194], ["C", 0.1667, 0.6667, 0.2331], ["C", 0.3333, 0.0, 0.2331], ["C", 0.1667, 0.1667, 0.2331], ["C", 0.3333, 0.5, 0.2331], ["C", 0.5, 0.8333, 0.2331], ["C", 0.5, 0.3333, 0.2331], ["C", 0.6667, 0.6667, 0.2331], ["C", 0.8333, 0.0, 0.2331], ["C", 0.6667, 0.1667, 0.2331], ["C", 0.8333, 0.5, 0.2331], ["C", 0.0, 0.8333, 0.2331], ["C", 0.0, 0.3333, 0.2331], ["H", 0.1667, 0.6667, 0.2564], ["H", 0.3333, 0.0, 0.2564], ["H", 0.1667, 0.1667, 0.2564], ["H", 0.3333, 0.5, 0.2564], ["H", 0.5, 0.8333, 0.2564], ["H", 0.5, 0.3333, 0.2564], ["H", 0.6667, 0.6667, 0.2564], ["H", 0.8333, 0.0, 0.2564], ["H", 0.6667, 0.1667, 0.2564], ["H", 0.8333, 0.5, 0.2564], ["H", 0.0, 0.8333, 0.2564], ["H", 0.0, 0.3333, 0.2564], ["O", 0.4801, 0.0859, 0.7789], ["O", 0.902, 0.4566, 0.8565], ["La", 0.3688, 0.6993, 0.7344], ["Y", 0.8307, 0.4866, 0.6632], ["O", 0.4414, 0.2955, 0.7371], ["La", 0.4116, 0.5122, 0.8601], ["O", 0.1425, 0.326, 0.9667], ["O", 0.0451, 0.3522, 0.9097], ["O", 0.2342, 0.2908, 0.7847], ["O", 0.5623, 0.1498, 0.8894], ["O", 0.6543, 0.314, 0.8168], ["Y", 0.6454, 0.102, 0.6666], ["O", 0.4897, 0.9832, 0.6333], ["O", 0.8299, 0.1633, 0.6338], ["Y", 0.9824, 0.1508, 0.6674], ["O", 0.8329, 0.1799, 0.9633], ["O", 0.7469, 0.9648, 0.6765], ["O", 0.8985, 0.8247, 0.8094], ["O", 0.7686, 0.6204, 0.6934], ["O", 0.3899, 0.6874, 0.7888], ["Y", 0.6473, 0.5386, 0.7368], ["La", 0.6498, 0.3701, 0.868], ["O", 0.049, 0.8318, 0.8741], ["Y", 0.3884, 0.0474, 0.735], ["Y", 0.6711, 0.6057, 0.9331], ["O", 0.7852, 0.3028, 0.6912], ["O", 0.2355, 0.0219, 0.8118], ["O", 0.894, 0.3945, 0.7699], ["La", 0.8564, 0.865, 0.8639], ["O", 0.2807, 0.9927, 0.9129], ["Y", 0.551, 0.9496, 0.8715], ["O", 0.7886, 0.0424, 0.8865], ["O", 0.5269, 0.5288, 0.6329], ["O", 0.4884, 0.0027, 0.9618], ["O", 0.837, 0.6659, 0.6321], ["Y", 0.0252, 0.7842, 0.7153], ["Y", 0.2508, 0.0411, 0.862], ["O", 0.0149, 0.5227, 0.6341], ["O", 0.2152, 0.2356, 0.6847], ["O", 0.833, 0.8184, 0.9136], ["Y", 0.2152, 0.7027, 0.6628], ["O", 0.4072, 0.2915, 0.8454], ["La", 0.8334, 0.5379, 0.8026], ["La", 0.725, 0.1603, 0.7932], ["O", 0.6108, 0.513, 0.7838], ["O", 0.0657, 0.1085, 0.856], ["Y", 0.3275, 0.8114, 0.9325], ["Y", 0.0483, 0.8433, 0.9278], ["Y", 0.9629, 0.3953, 0.7247], ["Y", 0.3655, 0.8739, 0.8059], ["Y", 0.981, 0.274, 0.8655], ["O", 0.9812, 0.9228, 0.6871], ["Y", 0.7849, 0.7858, 0.6631], ["Y", 0.4791, 0.1766, 0.9346], ["La", 0.0365, 0.0944, 0.8043], ["O", 0.4772, 0.4505, 0.9039], ["Y", 0.1975, 0.0259, 0.6618], ["O", 0.3312, 0.1789, 0.9645], ["La", 0.6449, 0.7585, 0.7952], ["O", 0.6699, 0.829, 0.962], ["O", 0.5613, 0.9957, 0.7188], ["O", 0.1693, 0.8232, 0.9652], ["O", 0.6372, 0.6659, 0.8446], ["O", 0.3394, 0.1871, 0.6321], ["O", 0.1464, 0.3215, 0.6329], ["O", 0.8545, 0.658, 0.9635], ["O", 0.6714, 0.318, 0.6341], ["O", 0.4329, 0.7477, 0.8981], ["La", 0.915, 0.4392, 0.9359], ["O", 0.6127, 0.7268, 0.7381], ["O", 0.3283, 0.8805, 0.853], ["O", 0.1693, 0.8432, 0.6326], ["O", 0.188, 0.4888, 0.8499], ["O", 0.0319, 0.5958, 0.6954], ["O", 0.9516, 0.2455, 0.8173], ["O", 0.9964, 0.991, 0.9618], ["O", 0.313, 0.6484, 0.9641], ["O", 0.5922, 0.9432, 0.8241], ["O", 0.4911, 0.503, 0.9645], ["O", 0.7985, 0.9991, 0.7731], ["Y", 0.0837, 0.8448, 0.7818], ["Y", 0.7516, 0.9716, 0.7261], ["O", 0.9922, 0.9954, 0.6331], ["O", 0.256, 0.9059, 0.6928], ["O", 0.1429, 0.013, 0.7459], ["Y", 0.3358, 0.4484, 0.6593], ["La", 0.1456, 0.4744, 0.7956], ["La", 0.2847, 0.453, 0.9319], ["O", 0.3232, 0.6011, 0.6885], ["O", 0.7604, 0.4829, 0.9116], ["O", 0.1043, 0.6634, 0.9148], ["O", 0.1798, 0.4568, 0.7433], ["Y", 0.4358, 0.2657, 0.797], ["O", 0.1089, 0.6826, 0.8106], ["O", 0.3335, 0.6461, 0.6317], ["O", 0.6656, 0.3331, 0.9639], ["Y", 0.1136, 0.6591, 0.8644], ["Y", 0.8278, 0.0088, 0.935], ["Y", 0.204, 0.2477, 0.7343], ["O", 0.9625, 0.1865, 0.7165], ["O", 0.8905, 0.6713, 0.7536], ["O", 0.2513, 0.8247, 0.755]]}, "definitions": "The barrier for holes is the channel's valence edge less the insulator's, and that for electrons is the insulator's conduction edge less the channel's. By our own rule, the glass's valence edge passes over one filled level for every 20 anions, which in oxides usually puts it 0.2 to 0.7 eV under the highest, and with nitrogen can put it further. Its conduction edge passes over up to as many empty levels that are spread over fewer than ten atoms.", "notes_on_the_results": {"caveats": ["Half or more of this design's stacks partly crystallised, so its mean barriers aren't those of a wholly amorphous insulator."]}, "run_times": ["r²SCAN and HSE06 on the channel's crystal (8 atoms): 8 s on 16 vCPUs (Intel Xeon).", "melt, quench and vibrations of the glass with PET-MAD, 6 runs (100 atoms): 832 to 2,597 s each on 4 vCPUs (AMD EPYC, Intel Xeon).", "r²SCAN relaxation of the glass in the DFT code, 6 runs (100 atoms): 227 to 1,230 s each on 16 vCPUs (AMD EPYC, Intel Xeon).", "levels of the glass in the DFT code, once with HSE06 and twice with dielectric-dependent PBE0, 6 runs (100 atoms): 257 to 432 s each on 16 vCPUs (AMD EPYC, Intel Xeon).", "melt and quench of the insulator on the channel with PET-MAD, 10 runs (270 atoms): 1,008 to 3,319 s each on 16 vCPUs (AMD EPYC).", "r²SCAN relaxation of the stack in the DFT code, 10 runs (366 atoms): 170 to 353 s each on 16 vCPUs (AMD EPYC, Intel Xeon)."]}